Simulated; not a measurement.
{"material": "amorphous SiO₂/largely crystalline HfO₂ with an oxide layer of 75% Dy and 25% Sm", "family": "dipole layers between amorphous silica and largely crystalline hafnia", "design": {"dopant": "Dy", "codopant": "Sm", "share": 25}, "added_cations_1e14_per_cm2": {"Dy": 5.44, "Sm": 1.81}, "method": "Learned potentials made this structure. NEP89 quenched the two films, and PET-MAD relaxed them, and then, with every mass set to 25 u, melted the middle of the stack at 5000 K, held it at 3200 K for 4.5 ps, cooled it to 1400 K in 9 ps and then to 100 K, and relaxed it. r²SCAN in our DFT code at 500 eV (PAW, Γ point, dipole correction) then relaxed it for up to 12 steps, towards 0.12 eV/Å. Atoms tagged 0 stayed where the potentials put them, and those tagged 2 moved as one body. The undoped stacks' and crystalline oxides' values were calculated beforehand in our DFT code, with the same PAW files. A threshold shift is the vacuum step of a blank, which is the same stack with a layer of HfO₂, less this stack's. The learned potential is poor for open 4f shells, so it melted Y in place of Dy, and only the DFT relaxation tells the two apart. There Dy is trivalent, with its 4f electrons held in the core, so their levels are left out of the gap. The learned potential is poor for open 4f shells, so it melted Y in place of Sm, and only the DFT relaxation tells the two apart. There Sm is trivalent, with its 4f electrons held in the core, so their levels are left out of the gap.", "check_against_measurements": "This method missed its check: for six elements, differences between mean shifts were 0.32 V off, where 0.25 was allowed and predicting no change gives 0.44. That supports a large change's direction, and not its size. The other quantities are unchecked. Measured with Dy alone, in other stacks: about −0.25 V from a 1 nm cap, of which an unknown share reached the interface (Van Elshocht et al., Journal of Vacuum Science and Technology B 27, 209, 2009). No measured shift was compared for Sm.", "limits": "There is no silicon channel, gate metal or fixed charge, and the layer was put at the interface by hand. The potentials have no explicit long-range electrostatics. PET-MAD's energies favour large dipoles more than r²SCAN's do, so it probably exaggerates differences between layers. The slab's free faces can set its gap. The melt's height is fixed by an assumed volume for each oxide, which the added thickness mostly repeats.", "note": "This is one small glass. Its step scatters from glass to glass by 0.6 to 1.2 V, depending on the layer, so only the mean of many is a prediction. A state's shares are as our DFT code divides it among the atoms, and another division would give other shares.", "caution": "Some of these results are doubtful; see the notes after them.", "zero_of_the_shifts": "The blank only adds HfO₂ to HfO₂, which should shift nothing, yet its vacuum step lies 0.26 ± 0.05 V from that of the stack with no layer, for an unknown cause. So the zero of these shifts is unsure by about that much, and those from the blank were mostly more negative than the measured ones.", "threshold_shift_of_all_cells_V": {"mean": -0.396, "standard_error": 0.062, "cells": 128, "mean_from_the_stack_with_no_layer": -0.131}, "r2SCAN": {"vacuum_step_hafnia_less_silica_eV": -1.902, "slab_gap_eV": 3.259, "highest_filled_state_shares": {"O": 0.95, "Si": 0.04, "Hf": 0.0, "Dy": 0.01, "Sm": 0.0}, "lowest_empty_state_shares": {"O": 0.42, "Si": 0.0, "Hf": 0.58, "Dy": 0.0, "Sm": 0.0}, "threshold_shift_V": 0.44, "largest_force_left_eV_per_angstrom": 0.068, "dopants": {"Dy": {"effective_coordination_number": 5.57, "oxygen_bond_angstrom": 2.285, "share_of_its_oxygens_on_Si": 0.59, "share_of_its_oxygens_on_Hf": 0.59}, "Sm": {"effective_coordination_number": 4.71, "oxygen_bond_angstrom": 2.344, "share_of_its_oxygens_on_Si": 0.36, "share_of_its_oxygens_on_Hf": 0.73}}, "Si_O_Si_bridges": 38, "oxygens_on_one_Si": 20, "O_O_bonds": 0}, "structure_from_the_learned_potentials": {"cell_angstrom": [10.5, 10.5, 29.0], "elements": "O Si O O O O O O O O O O O Si Si Si O O Si Si O O O O Si Si O Si Si O Si O Si O O O O Si O Si Si O O O Si O O O O O Si O O O O O O O Si O Si O Si O O Si Si Si Si O O O Hf O O Hf Hf O O O O O O O O O O O O Hf O O O Hf O Hf O O O O O O Hf O Hf O O Hf Hf Hf O O Hf O O O Hf Hf O O O O Hf O Hf Hf O Hf O Hf O Hf O O Hf Hf O O O Hf O O O Hf O Dy Dy Dy O O O O O Dy O Dy O Sm O O Dy O Sm O", "tags": "01100111000100001100110111110001100100111000001010010110000111100011001111121122222111212221111211212221112211212222112211212122112221122211121211111111111111111111", "positions_angstrom": [[9.02, 7.674, 5.93], [8.377, 7.365, 13.416], [3.664, 8.515, 15.826], [6.569, 7.898, 8.539], [5.704, 0.952, 7.581], [4.496, 6.188, 12.693], [6.479, 7.259, 16.245], [2.861, 1.504, 9.752], [7.184, 9.766, 5.992], [5.627, 4.313, 5.364], [6.888, 3.154, 7.248], [3.575, 3.149, 11.69], [9.786, 10.264, 5.889], [10.114, 6.482, 6.268], [3.222, 9.884, 6.21], [6.782, 3.162, 5.62], [10.196, 9.438, 11.157], [1.63, 8.707, 13.249], [4.653, 4.762, 6.629], [9.652, 3.538, 5.904], [5.788, 6.092, 10.319], [0.846, 7.17, 10.504], [3.261, 10.345, 7.762], [5.38, 2.523, 9.663], [5.93, 6.096, 11.914], [2.14, 7.849, 9.634], [1.88, 9.456, 9.581], [9.953, 7.899, 10.985], [9.175, 4.836, 8.526], [6.327, 1.685, 5.129], [5.993, 0.391, 6.057], [7.528, 9.992, 10.273], [1.319, 10.192, 13.734], [0.166, 2.249, 5.763], [3.303, 5.57, 6.205], [0.181, 2.123, 10.965], [5.41, 5.811, 7.595], [2.508, 6.942, 6.622], [4.721, 10.012, 14.02], [4.248, 0.792, 13.154], [7.8, 8.773, 9.278], [2.224, 7.022, 8.214], [3.272, 8.268, 6.129], [9.987, 6.098, 7.86], [8.67, 9.215, 6.42], [1.891, 0.118, 5.588], [8.671, 7.601, 10.057], [4.352, 3.371, 7.466], [3.775, 0.751, 16.292], [10.084, 5.055, 5.457], [0.534, 0.724, 6.292], [9.764, 4.44, 9.965], [1.067, 7.062, 5.91], [8.308, 2.818, 11.708], [6.333, 4.605, 12.526], [8.748, 9.251, 8.042], [8.274, 3.358, 5.048], [9.363, 3.619, 7.487], [5.638, 2.512, 8.054], [4.736, 0.85, 11.612], [4.432, 9.907, 15.63], [2.61, 0.678, 13.127], [9.735, 3.407, 11.193], [4.597, 10.316, 5.489], [0.81, 0.624, 7.921], [6.348, 6.304, 8.795], [4.151, 2.028, 10.625], [2.681, 7.466, 16.606], [2.168, 0.381, 8.811], [7.698, 5.417, 8.79], [8.892, 8.642, 17.284], [3.296, 7.488, 10.663], [5.65, 5.559, 16.919], [1.728, 0.683, 18.783], [0.54, 3.102, 20.346], [1.95, 0.769, 23.519], [2.047, 7.347, 19.711], [1.064, 5.809, 18.793], [3.699, 7.168, 23.951], [3.699, 9.974, 23.892], [7.198, 9.976, 23.899], [7.201, 1.918, 23.95], [3.7, 4.725, 23.897], [1.328, 6.826, 15.923], [6.931, 3.435, 20.248], [0.338, 8.396, 20.261], [8.94, 4.772, 21.943], [5.277, 4.398, 15.281], [8.948, 7.493, 22.135], [8.949, 0.771, 23.522], [5.448, 10.02, 21.938], [3.634, 6.128, 16.805], [7.272, 8.982, 20.177], [1.99, 4.194, 19.509], [9.091, 0.276, 19.331], [1.95, 6.019, 23.524], [4.806, 0.72, 19.181], [3.617, 3.113, 20.309], [8.938, 10.02, 21.937], [6.28, 5.854, 18.985], [7.197, 4.727, 23.905], [5.448, 4.771, 21.942], [5.451, 0.77, 23.523], [7.636, 2.75, 15.105], [5.093, 4.467, 19.827], [3.453, 5.743, 19.835], [3.699, 1.916, 23.949], [0.2, 3.356, 22.423], [8.781, 2.958, 16.725], [9.001, 8.66, 19.381], [1.947, 4.767, 21.941], [9.243, 3.341, 18.71], [3.701, 8.605, 22.42], [1.95, 2.241, 22.132], [5.45, 7.492, 22.138], [1.947, 10.016, 21.936], [3.192, 0.272, 20.054], [8.117, 4.916, 19.268], [0.197, 9.975, 23.889], [0.2, 7.168, 23.949], [5.941, 10.117, 16.248], [10.27, 1.563, 17.038], [0.2, 8.604, 22.419], [2.564, 4.749, 13.741], [7.2, 3.361, 22.426], [10.408, 1.663, 19.055], [7.201, 7.169, 23.952], [3.7, 3.356, 22.423], [7.783, 4.821, 17.202], [1.777, 1.277, 16.538], [0.201, 1.916, 23.948], [8.948, 6.022, 23.527], [5.452, 2.243, 22.137], [3.449, 8.822, 20.279], [4.471, 4.168, 13.418], [5.451, 6.02, 23.527], [8.95, 2.244, 22.135], [0.198, 4.726, 23.894], [7.272, 1.775, 17.627], [7.446, 8.867, 15.976], [1.797, 2.564, 15.085], [1.95, 7.49, 22.134], [0.113, 0.683, 13.273], [7.199, 8.61, 22.423], [5.066, 3.795, 17.886], [2.343, 6.893, 12.453], [1.46, 2.631, 12.85], [9.02, 0.566, 11.524], [1.402, 10.251, 15.365], [4.736, 2.134, 13.96], [9.026, 6.625, 18.94], [2.266, 8.209, 17.967], [7.042, 7.109, 12.512], [5.619, 2.238, 16.296], [8.569, 6.238, 14.576], [9.641, 6.373, 16.684], [10.29, 4.133, 12.576], [8.245, 4.142, 13.6], [1.971, 3.213, 17.766], [10.161, 4.362, 15.983], [1.884, 4.579, 15.938], [8.216, 8.815, 14.146], [6.865, 0.867, 19.643], [9.67, 7.192, 12.45]]}, "structure_after_r2SCAN": {"cell_angstrom": [10.5, 10.5, 29.0], "elements": "O Si O O O O O O O O O O O Si Si Si O O Si Si O O O O Si Si O Si Si O Si O Si O O O O Si O Si Si O O O Si O O O O O Si O O O O O O O Si O Si O Si O O Si Si Si Si O O O Hf O O Hf Hf O O O O O O O O O O O O Hf O O O Hf O Hf O O O O O O Hf O Hf O O Hf Hf Hf O O Hf O O O Hf Hf O O O O Hf O Hf Hf O Hf O Hf O Hf O O Hf Hf O O O Hf O O O Hf O Dy Dy Dy O O O O O Dy O Dy O Sm O O Dy O Sm O", "tags": "01100111000100001100110111110001100100111000001010010110000111100011001111121122222111212221111211212221112211212222112211212122112221122211121211111111111111111111", "positions_angstrom": [[9.02, 7.674, 5.93], [8.347, 7.405, 13.298], [3.522, 8.258, 15.621], [6.569, 7.898, 8.539], [5.704, 0.952, 7.581], [4.428, 6.058, 12.664], [6.18, 6.955, 16.025], [2.834, 1.532, 9.709], [7.184, 9.766, 5.992], [5.627, 4.313, 5.364], [6.888, 3.154, 7.248], [3.537, 3.046, 11.629], [9.786, 10.264, 5.889], [10.114, 6.482, 6.268], [3.222, 9.884, 6.21], [6.782, 3.162, 5.62], [10.154, 9.431, 11.11], [1.526, 8.541, 13.097], [4.653, 4.762, 6.629], [9.652, 3.538, 5.904], [5.723, 6.058, 10.279], [0.822, 7.154, 10.448], [3.261, 10.345, 7.762], [5.387, 2.506, 9.662], [5.847, 5.957, 11.864], [2.142, 7.846, 9.632], [1.903, 9.458, 9.598], [9.945, 7.89, 10.937], [9.175, 4.836, 8.526], [6.327, 1.685, 5.129], [5.993, 0.391, 6.057], [7.504, 9.97, 10.271], [1.231, 10.02, 13.598], [0.166, 2.249, 5.763], [3.303, 5.57, 6.205], [0.111, 2.031, 10.911], [5.41, 5.811, 7.595], [2.508, 6.942, 6.622], [4.66, 9.799, 13.869], [4.166, 0.586, 13.028], [7.791, 8.768, 9.265], [2.224, 7.022, 8.214], [3.272, 8.268, 6.129], [9.987, 6.098, 7.86], [8.67, 9.215, 6.42], [1.891, 0.118, 5.588], [8.647, 7.585, 10.038], [4.352, 3.371, 7.466], [3.699, 0.46, 16.124], [10.084, 5.055, 5.457], [0.534, 0.724, 6.292], [9.771, 4.417, 9.953], [1.067, 7.062, 5.91], [8.286, 2.806, 11.673], [6.219, 4.437, 12.398], [8.748, 9.251, 8.042], [8.274, 3.358, 5.048], [9.363, 3.619, 7.487], [5.638, 2.512, 8.054], [4.68, 0.713, 11.498], [4.373, 9.614, 15.478], [2.534, 0.476, 12.992], [9.719, 3.35, 11.146], [4.597, 10.316, 5.489], [0.81, 0.624, 7.921], [6.348, 6.304, 8.795], [4.151, 1.958, 10.57], [2.537, 7.205, 16.378], [2.168, 0.381, 8.811], [7.698, 5.417, 8.79], [8.687, 8.241, 17.163], [3.264, 7.428, 10.676], [5.475, 5.293, 16.783], [1.507, 0.346, 18.587], [0.293, 2.683, 20.142], [1.678, 0.328, 23.302], [1.822, 6.999, 19.456], [0.832, 5.464, 18.422], [3.427, 6.726, 23.733], [3.427, 9.533, 23.674], [6.926, 9.535, 23.682], [6.929, 1.477, 23.732], [3.428, 4.284, 23.679], [1.197, 6.578, 15.675], [6.657, 3.029, 20.029], [0.107, 7.985, 20.054], [8.668, 4.331, 21.726], [5.222, 4.138, 15.155], [8.677, 7.052, 21.918], [8.677, 0.33, 23.304], [5.176, 9.579, 21.72], [3.458, 5.852, 16.622], [6.997, 8.549, 20.001], [1.701, 3.843, 19.317], [8.887, -0.132, 19.109], [1.678, 5.578, 23.306], [4.513, 0.293, 18.967], [3.327, 2.726, 20.092], [8.667, 9.579, 21.72], [6.026, 5.491, 18.848], [6.926, 4.286, 23.687], [5.177, 4.33, 21.725], [5.179, 0.329, 23.306], [7.529, 2.522, 14.864], [4.818, 4.072, 19.601], [3.157, 5.364, 19.631], [3.428, 1.474, 23.732], [-0.071, 2.915, 22.206], [8.629, 2.672, 16.5], [8.739, 8.279, 19.247], [1.675, 4.326, 21.724], [9.045, 3.006, 18.509], [3.43, 8.164, 22.203], [1.679, 1.8, 21.914], [5.178, 7.051, 21.92], [1.675, 9.575, 21.719], [2.931, -0.104, 19.878], [7.867, 4.534, 19.073], [-0.074, 9.534, 23.672], [-0.071, 6.726, 23.732], [5.88, 9.707, 16.104], [10.123, 1.28, 16.81], [-0.072, 8.163, 22.202], [2.495, 4.542, 13.662], [6.928, 2.92, 22.209], [10.167, 1.279, 18.808], [6.929, 6.728, 23.734], [3.429, 2.915, 22.206], [7.58, 4.517, 17.024], [1.691, 1.003, 16.388], [-0.07, 1.475, 23.731], [8.676, 5.58, 23.309], [5.18, 1.802, 21.92], [3.185, 8.427, 20.077], [4.405, 4.0, 13.311], [5.179, 5.579, 23.31], [8.678, 1.803, 21.918], [-0.073, 4.284, 23.677], [7.112, 1.502, 17.396], [7.354, 8.429, 15.726], [1.712, 2.315, 14.958], [1.678, 7.049, 21.916], [0.054, 0.575, 13.21], [6.927, 8.169, 22.206], [4.826, 3.443, 17.684], [2.254, 6.711, 12.39], [1.433, 2.477, 12.734], [8.918, 0.518, 11.588], [1.277, 9.996, 15.23], [4.615, 1.935, 13.839], [8.802, 6.235, 18.857], [2.057, 7.907, 17.747], [7.043, 6.857, 12.492], [5.486, 2.008, 16.051], [8.506, 6.524, 14.678], [9.652, 6.126, 16.694], [10.319, 4.062, 12.516], [8.224, 4.179, 13.576], [1.783, 2.903, 17.59], [9.933, 4.141, 15.709], [1.725, 4.324, 15.791], [8.032, 8.894, 13.859], [6.627, 0.542, 19.426], [9.644, 7.134, 12.387]]}, "notes_on_the_results": {"known_limit": "Where our DFT code holds a lanthanide's 4f shell in the core, it uses pslibrary's PAW files with an added f projector. That projector was set by agreement with VASP, so a repeat in VASP isn't wholly independent. "}, "run_times": ["melt and quench of 2 cells with the learned potential PET-MAD, 64 runs (164 atoms): 2,102 to 5,793 s each on 4 vCPUs (AMD EPYC, Intel Xeon).", "r²SCAN relaxation in our DFT code, 128 runs (164 atoms): 162 to 1,256 s each on 16 vCPUs (AMD EPYC, Intel Xeon).", "HSE06 single point in our DFT code, 4 runs (164 atoms): 432 to 1,277 s each on 16 vCPUs (AMD EPYC, Intel Xeon)."]}